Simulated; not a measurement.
{"material": "amorphous In₈₉Sn₁₁ oxide", "family": "amorphous oxide semiconductors", "design": {"base": "In", "second": "Sn", "second_percent": 11, "third": null, "third_percent": 0, "fourth": null, "fourth_percent": 0}, "nominal_atomic_percent": {"In": 34.83, "O": 60.86, "Sn": 4.31}, "method": "One cell of this glass, which learned potentials quenched from the melt and DFT then relaxed. One cell's values scatter about the glass's. Springs kept the hot anions from pairing. So fast a quench leaves more disorder than a real glass has, and the composition may really crystallise or unmix. VASP then calculated the cells in r²SCAN+rVV10 at one k-point, without spin. A cell counts as relaxed if no force is over 0.15 eV/Å. A learned potential proposes how the ions follow a strain or a field, and directions in which it slides are pinned. That can leave one cell's modulus a fifth too high. The moduli are Voigt's averages, an upper bound. Neighbours are counted within 1.32 times the cation's usual distance to its three nearest anions, and their means are over the cations. The mean bond length averages each kind of bond's median. The formation energy is from the elements' crystals and molecules, whose runs had their own cutoff and k-meshes, with no correction. The electrons' responses are plain r²SCAN's. ε∞ is from our DFT code, by perturbation theory on a 3×3×3 mesh, with the cells as VASP had relaxed them. The ions' part of κ is VASP's, with Born charges from a finite field at one k-point. The spectrum is VASP's, of independent electrons on a 3×3×3 mesh, with the empty bands raised by HSE06's shift. Tauc's line is fitted where α is 30,000 to 200,000 per cm, and no gap is given where it ends well below the cells' lowest transitions. The index is at 633 nm, from our DFT code's ε∞, with that spectrum's dispersion.", "check_against_measurements": {"summary": "Against measurements on dense films and bulk glasses of oxides and oxynitrides, this method's mean error, and its root-mean-square error in a change, were: density 1% low and 5% (45 cases); Young's modulus 18% low and 21% (29 cases); index 1% high and 3% (34 cases); dielectric constant κ 3% low and 37% (76 cases); Tauc gap 13% low and 23% (31 cases, and 1 with no value). Over amorphous materials of all sorts, they were 1% high and 2% for 50 bond lengths, and 1% high and 13% for 53 coordination numbers. No formation energy or thermal conductivity was compared. Those cases had ε∞ from VASP's finite field at one k-point, so the index and κ with our DFT code's ε∞ haven't been compared with measurements.", "properties": {"density": {"bar": "met", "least_change_taken_as_resolved": "12%"}, "Young's modulus": {"bar": "missed, with an error in a change of 21% (23% among films), against a bar of 11% and 64% for predicting no change", "least_change_taken_as_resolved": "26%"}, "refractive index": {"bar": "missed, with an error in a change of 4.1% among films, against a bar of 3.5% and 19% for predicting no change", "least_change_taken_as_resolved": "7%"}, "dielectric constant κ": {"bar": "missed, with an error in a change of 37% (45% among films), against a bar of 15% and 90% for predicting no change", "least_change_taken_as_resolved": "57%"}, "mean bond length": {"bar": "missed, with an error in a change of 2.7% among films, against a bar of 2% and 22% for predicting no change", "least_change_taken_as_resolved": "4%"}, "mean coordination number": {"bar": "missed, with an error in a change of 13% (15% among films), against a bar of 10% and 69% for predicting no change", "least_change_taken_as_resolved": "17%"}}}, "atoms_in_the_cell": {"In": 34, "O": 59, "Sn": 4}, "density_g_per_cm3": 6.785, "youngs_modulus_gpa": 96.436, "mean_coordination": 5.553, "mean_bond_length_angstrom": 2.142, "formation_energy_ev_per_atom": -1.771, "static_dielectric_constant": 15.93, "refractive_index": 2.212, "bulk_modulus_gpa": 103.477, "shear_modulus_gpa": 35.858, "electronic_dielectric_constant": 4.506, "hse06_gap_between_levels_at_gamma_ev": 1.996, "failures": [], "structure_from_the_learned_potential": {"cubic_cell_side_angstrom": 10.932, "positions_angstrom": {"In": [[3.742, 10.441, 0.599], [1.435, 5.188, 1.627], [4.688, 6.417, 5.436], [9.937, 5.529, 4.581], [6.97, 2.353, 8.724], [9.912, 3.147, 2.166], [10.16, 5.285, 9.985], [6.906, 2.072, 1.187], [6.628, 9.89, 2.217], [2.486, 8.828, 7.104], [9.916, 8.013, 1.729], [7.007, 3.522, 4.386], [5.579, 9.026, 7.369], [4.77, 6.801, 9.497], [4.076, 7.17, 1.825], [9.833, 2.913, 7.2], [8.462, 8.112, 9.71], [7.01, 6.201, 2.314], [3.875, 2.829, 2.516], [3.891, 3.52, 10.093], [10.714, 10.738, 7.317], [6.961, 0.6, 5.887], [4.297, 3.202, 6.143], [7.818, 8.495, 4.828], [1.632, 1.677, 4.91], [1.201, 0.219, 2.084], [6.392, 10.464, 9.907], [4.054, 9.941, 4.337], [9.542, 0.585, 3.899], [7.595, 5.728, 7.037], [1.369, 7.615, 4.385], [9.288, 10.82, 0.478], [1.932, 5.404, 7.664], [1.385, 8.194, 10.395]], "O": [[3.037, 3.069, 4.323], [9.299, 6.536, 8.485], [6.382, 8.366, 9.221], [10.205, 8.909, 10.764], [9.143, 4.53, 6.217], [1.72, 10.44, 8.235], [0.169, 3.856, 0.345], [4.825, 2.347, 8.191], [3.504, 7.792, 10.834], [5.867, 3.25, 2.567], [5.648, 0.343, 0.88], [8.181, 3.78, 1.093], [0.437, 4.079, 8.545], [7.879, 2.189, 6.916], [5.66, 1.969, 5.085], [1.217, 7.41, 8.407], [10.698, 1.342, 5.891], [0.291, 1.721, 3.213], [4.06, 7.597, 7.668], [0.655, 6.237, 6.024], [4.545, 9.225, 2.278], [10.446, 7.355, 3.569], [6.383, 7.558, 6.108], [2.261, 6.773, 2.69], [6.389, 5.604, 8.791], [8.037, 5.269, 3.733], [2.559, 2.036, 6.78], [7.837, 8.154, 2.742], [6.038, 4.705, 5.889], [4.297, 10.524, 9.473], [2.507, 1.978, 9.714], [0.402, 6.567, 0.39], [5.933, 3.259, 10.481], [10.361, 1.459, 8.638], [0.13, 4.574, 3.106], [3.282, 5.258, 9.254], [3.205, 4.223, 1.088], [8.06, 0.557, 2.193], [6.632, 10.757, 7.784], [4.017, 10.349, 6.586], [7.688, 9.416, 0.319], [0.613, 8.98, 6.057], [10.797, 1.278, 0.56], [8.741, 2.534, 3.862], [10.304, 10.052, 2.424], [8.943, 7.125, 5.877], [8.534, 6.393, 0.206], [5.804, 6.091, 0.601], [8.667, 10.344, 5.366], [1.825, 9.756, 0.696], [3.338, 5.069, 6.232], [3.008, 1.213, 1.596], [7.777, 1.118, 10.25], [8.499, 3.946, 9.208], [9.544, 9.187, 8.054], [3.261, 8.09, 5.115], [5.237, 6.492, 3.401], [6.157, 10.006, 4.421], [2.196, 10.738, 4.037]], "Sn": [[0.578, 2.375, 9.953], [10.438, 7.601, 7.145], [7.217, 4.888, 10.521], [3.351, 0.797, 8.137]]}}, "structure_relaxed_by_dft": {"cubic_cell_side_angstrom": 10.921, "positions_angstrom": {"In": [[3.74, 10.436, 0.599], [1.433, 5.191, 1.632], [4.68, 6.415, 5.437], [9.947, 5.533, 4.584], [6.955, 2.33, 8.706], [9.902, 3.145, 2.175], [10.162, 5.281, 9.974], [6.904, 2.073, 1.196], [6.621, 9.867, 2.215], [2.483, 8.821, 7.095], [9.873, 7.991, 1.714], [7.009, 3.511, 4.41], [5.578, 9.029, 7.36], [4.768, 6.793, 9.483], [4.074, 7.162, 1.813], [9.819, 2.905, 7.193], [8.454, 8.099, 9.687], [6.99, 6.156, 2.327], [3.881, 2.838, 2.517], [3.889, 3.512, 10.084], [10.694, 10.722, 7.308], [6.958, 0.602, 5.871], [4.286, 3.202, 6.139], [7.813, 8.48, 4.82], [1.62, 1.678, 4.903], [1.196, 0.217, 2.081], [6.389, 10.45, 9.903], [4.048, 9.942, 4.33], [9.53, 0.571, 3.891], [7.593, 5.717, 7.033], [1.363, 7.665, 4.358], [9.283, 10.805, 0.471], [1.927, 5.403, 7.656], [1.383, 8.197, 10.38]], "O": [[3.031, 3.064, 4.321], [9.298, 6.521, 8.47], [6.378, 8.36, 9.205], [10.194, 8.9, 10.737], [9.15, 4.531, 6.219], [1.709, 10.425, 8.237], [0.165, 3.849, 0.355], [4.813, 2.344, 8.183], [3.502, 7.792, 10.813], [5.874, 3.27, 2.576], [5.647, 0.349, 0.881], [8.177, 3.783, 1.095], [0.445, 4.067, 8.536], [7.862, 2.204, 6.889], [5.636, 1.96, 5.081], [1.215, 7.408, 8.396], [10.681, 1.338, 5.886], [0.289, 1.721, 3.208], [4.06, 7.593, 7.656], [0.669, 6.245, 6.007], [4.54, 9.216, 2.278], [10.434, 7.349, 3.554], [6.377, 7.558, 6.103], [2.251, 6.798, 2.674], [6.391, 5.602, 8.784], [8.05, 5.249, 3.735], [2.543, 2.033, 6.771], [7.816, 8.124, 2.74], [6.035, 4.705, 5.891], [4.293, 10.52, 9.464], [2.499, 1.969, 9.707], [0.409, 6.561, 0.379], [5.932, 3.248, 10.476], [10.341, 1.448, 8.634], [0.135, 4.569, 3.111], [3.288, 5.247, 9.236], [3.201, 4.223, 1.086], [8.053, 0.55, 2.19], [6.628, 10.773, 7.784], [4.011, 10.35, 6.584], [7.677, 9.392, 0.33], [0.604, 8.988, 6.046], [10.795, 1.268, 0.555], [8.728, 2.517, 3.868], [10.287, 10.028, 2.417], [8.936, 7.118, 5.869], [8.532, 6.387, 0.205], [5.794, 6.076, 0.596], [8.666, 10.326, 5.371], [1.824, 9.75, 0.696], [3.335, 5.065, 6.232], [3.012, 1.212, 1.608], [7.78, 1.114, 10.241], [8.499, 3.933, 9.192], [9.519, 9.174, 8.038], [3.262, 8.093, 5.108], [5.22, 6.473, 3.4], [6.153, 10.001, 4.415], [2.175, 10.709, 4.041]], "Sn": [[0.572, 2.373, 9.944], [10.43, 7.593, 7.133], [7.213, 4.875, 10.506], [3.338, 0.798, 8.128]]}}, "run_times": ["melt and quench on the learned potential PET-MAD-S 1.6 (102 atoms): 4,079 s on 16 vCPUs (AMD EPYC).", "r²SCAN response to a field in our DFT code, 4 runs (97 to 102 atoms): 28 to 39 s each on one H100."]}